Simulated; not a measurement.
{"formula": "ZnTa2O6", "space_group": "P4_2/mnm", "property": "the electronic and static permittivities, Born charges and optical vibrations at Γ", "method": {"name": "the dielectric response, starting from the crystal as relaxed in r²SCAN", "program": "our DFT code", "run_in": "r²SCAN", "as_run": ["Our DFT code calculated the response to a field and the vibrations at Γ by perturbation theory in r²SCAN, for the relaxed crystal. The k-mesh may be coarse for the vibrations. It wasn't refined further, since a small error in their forces would change the static permittivity by under 4%."], "by_quantity": ["birefringence: r²SCAN, of the electrons alone, at long wavelengths; in size", "refractive index: r²SCAN, of the electrons alone, at long wavelengths"], "in_general": "Perturbation theory gives the electronic permittivity and, except in most magnets, the Born charges. Where it can't take the ground state's functional, another stands in. Harmonic vibrations give the ions' part. Against measurements, r²SCAN's electronic permittivity was typically 5% off (HSE06's 2%), at worst 31% high or 66% low, and the top frequency 3%. Across 120 crystals, r²SCAN's static permittivity was typically 4% off below 20, and 21% above. Our DFT code gives the electrons' response and force constants. A repeat uses VASP. Our own scripts take slopes where runs give only forces or Berry phases, impose symmetry and sum rules, find the modes, and apply Gonze and Lee's formulas.", "caveats": ["This is the trirutile form. The usual form is orthorhombic, so a measurement may be of that."]}, "notes": ["Our DFT code calculated the response to a field and the vibrations at Γ by perturbation theory in r²SCAN, for the relaxed crystal. The k-mesh may be coarse for the vibrations. It wasn't refined further, since a small error in their forces would change the static permittivity by under 4%."], "values": {"electronic_permittivity": 5.1, "static_permittivity": 39.3, "refractive_index": 2.257, "birefringence": 0.079, "lowest_optical_vibration_at_Γ_in_cm⁻¹": 28, "highest_vibration_at_Γ_without_the_longitudinal_shift_in_cm⁻¹": 890, "highest_vibration_at_Γ_with_the_longitudinal_shift_in_cm⁻¹": 890}, "structure": {"cell": {"a": 4.739, "c": 9.188}, "sites": [["Zn", "2a", 0, 0, 0], ["Ta", "4e", 0, 0, 0.332], ["O", "4f", 0.3109, 0.3109, 0], ["O", "8j", 0.2957, 0.2957, 0.323]], "relaxed_in": "r²SCAN", "starting_structure": "a calculated one from the Materials Cloud three-dimensional crystals database, as copied in the data set Massive Atomic Diversity"}, "notes_on_the_results": {"notes": ["Electronic permittivity ε∞, with the ions held: 4.98 in the plane of a and b and 5.34 along c, with a mean of 5.10. Well below the gap and above the vibrations, the mean gives a refractive index of 2.257, and the birefringence is 0.079, with the higher index for a field along c.", "Born charges in e, as means over directions: Zn +2.65 (principal values +2.29, +2.81 and +2.85), Ta +7.29 (principal values +6.23, +7.78 and +7.87), O1 −2.69 (principal values −4.04, −2.78 and −1.25), O2 −2.96 (principal values −5.42, −2.12 and −1.35).", "Static permittivity, with the ions free and the cell held: 40.1 in the plane of a and b and 37.7 along c, with a mean of 39.3. Of the 34.2 that the ions add to the mean, 14.7 comes from the vibration at 204 cm⁻¹ (kinetic energy 73% O and 23% Ta), 8.47 from that at 264 cm⁻¹ (71% O and 26% Ta) and 4.17 from that at 156 cm⁻¹ (80% Zn and 11% O). The lowest vibration that adds 0.1 or more is at 95 cm⁻¹ (77% Zn and 21% Ta), and adds 0.68. The polar vibrations' mean frequency, weighted by what each adds and taken over inverse squares, is 207 cm⁻¹.", "Optical vibrations at Γ, without the longitudinal shift, run from 28 to 890 cm⁻¹, and number 51. The lowest one's kinetic energy is 99% Ta, and the highest one's 99% O. With the field that a long polar wave brings, the polar vibrations reach 880 cm⁻¹ at most, so the highest frequency is still the 890 of one that isn't polar."]}, "run_times": {"this_calculation": ["Our DFT code, r²SCAN DFPT Γ-point phonons, permittivity and Born charges with their ground state (18 atoms, 75 k-points, further k-points of its own for the field's response): 22 s on 16 vCPUs (AMD EPYC)."]}}